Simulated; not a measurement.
{"material": "amorphous P₀.₇Si₀.₃O₂.₃₅ on Ge", "family": "amorphous insulators on silicon, germanium and other cubic channels", "design": {"channel": "Ge", "host": "P", "guest": "Si", "share": 0.3, "nitrogen": 0}, "what": "one cell of amorphous P₀.₇Si₀.₃O₂.₃₅", "formula": "O80P24Si10", "method": "Quenched from the melt with the learned potential PET-MAD, which also gave the vibrations, and relaxed with its cell in r²SCAN (our DFT code). The gap with vibrations is from one snapshot, so its difference from the gap at rest is noisy. A gap is at Γ. It passes over one filled level for every 20 anions, and up to as many empty ones that are spread over fewer than ten atoms. The optical permittivity is from r²SCAN in VASP.", "check_against_measurements": {"summary": "This method failed its check, against internal photoemission from one group on 12 channels and photoemission from seven groups on silicon. Between channels, a change in the insulator's conduction edge over the channel's valence edge was 0.68 eV off (root mean square), where 0.5 was allowed and predicting no change gives 0.70. A change of insulator was 0.69 eV off for electrons, against 0.64, and 0.87 for holes, against 0.92. Without silica, both were about twice as far off as predicting no change. Against internal photoemission, the conduction edges of insulators other than silica lay 0.5 eV too low on silicon, on average, and 0.5 eV too high on germanium. Barriers for holes were 0.7 eV too high on average, and Al₂O₃'s and HfO₂'s on silicon 0.9 to 2.3 eV too high. Nine of the alloy channels weren't compared, SiGe among them. The channel's gap, which the barrier for electrons subtracts, is unchecked, as are the density, the permittivity and the bonds.", "properties": {}}, "caveats": ["By our own rule, a cell is partly crystallised if its cations' strongest Bragg peak is over half a perfect crystal's. Glassy ones have 0.15 to 0.4 of it, and some lie between.", "The hybrid's gaps of these glasses can miss those of real films by about 2 eV either way. Silica's is 9.9 eV against a measured 8.9 (Afanas'ev and Stesmans, 2000)."], "quench_ps": 13.8, "partly_crystallised": false, "density_g_cm3": 1.917, "optical_permittivity_zz": 1.964, "gap_ev": {"r2scan": 5.752, "hse06": 6.861, "dielectric_dependent_pbe0": 10.416, "dielectric_dependent_pbe0_with_vibrations": 10.245}, "cations": {"P": {"anions_around": 4.0, "median_bond_angstrom": 1.58}, "Si": {"anions_around": 4.2, "median_bond_angstrom": 1.635}}, "largest_force_left_ev_angstrom": 0.043, "structure_from_learned_potential": {"lattice_angstrom": [[12.777, 0.0, 0.0], [0.0, 12.777, 0.0], [0.0, 0.0, 12.777]], "sites_fractional": [["O", 0.1122, 0.3486, 0.8139], ["O", 0.3617, 0.618, 0.3953], ["O", 0.1476, 0.8507, 0.941], ["P", 0.4033, 0.0458, 0.4751], ["O", 0.7, 0.6542, 0.3678], ["O", 0.7595, 0.5206, 0.2307], ["P", 0.7731, 0.5545, 0.3379], ["O", 0.0621, 0.7892, 0.5592], ["O", 0.958, 0.909, 0.8994], ["O", 0.8193, 0.8093, 0.794], ["O", 0.4131, 0.453, 0.2972], ["O", 0.5809, 0.5478, 0.8395], ["O", 0.7933, 0.3083, 0.541], ["O", 0.0812, 0.5273, 0.9037], ["O", 0.5179, 0.3385, 0.4692], ["Si", 0.782, 0.4407, 0.5519], ["P", 0.6109, 0.7089, 0.3017], ["O", 0.0469, 0.7776, 0.765], ["O", 0.2726, 0.8814, 0.6579], ["Si", 0.6767, 0.9648, 0.7576], ["O", 0.9596, 0.5375, 0.067], ["P", 0.2329, 0.2431, 0.2362], ["P", 0.1714, 0.906, 0.0458], ["P", 0.9357, 0.4159, 0.0738], ["O", 0.0214, 0.4351, 0.3656], ["O", 0.447, 0.0234, 0.8341], ["O", 0.3419, 0.1464, 0.0682], ["O", 0.2445, 0.6832, 0.2338], ["P", 0.4793, 0.901, 0.8387], ["O", 0.1668, 0.8232, 0.1338], ["O", 0.471, 0.152, 0.4755], ["O", 0.8854, 0.5959, 0.3675], ["P", 0.6067, 0.2941, 0.8604], ["O", 0.6625, 0.2014, 0.43], ["O", 0.3165, 0.2439, 0.3127], ["O", 0.297, 0.0568, 0.4409], ["Si", 0.0364, 0.8087, 0.8868], ["O", 0.7974, 0.4573, 0.6825], ["P", 0.5048, 0.1177, 0.7761], ["O", 0.4502, 0.4547, 0.6188], ["O", 0.5801, 0.4044, 0.1561], ["P", 0.1408, 0.7043, 0.1729], ["O", 0.7743, 0.5281, 0.8596], ["O", 0.6666, 0.5193, 0.0146], ["O", 0.9828, 0.3803, 0.183], ["Si", 0.9691, 0.529, 0.4372], ["P", 0.3818, 0.8879, 0.6296], ["P", 0.7344, 0.2054, 0.5419], ["P", 0.5593, 0.23, 0.4913], ["O", 0.6193, 0.2255, 0.5989], ["O", 0.9983, 0.7108, 0.9561], ["O", 0.2774, 0.964, 0.0505], ["Si", 0.4575, 0.843, 0.4166], ["O", 0.4768, 0.97, 0.4108], ["P", 0.1329, 0.6914, 0.5281], ["Si", 0.8806, 0.925, 0.8014], ["O", 0.8716, 0.7722, 0.6146], ["O", 0.1475, 0.4904, 0.2208], ["O", 0.6028, 0.0626, 0.7226], ["O", 0.4651, 0.8649, 0.718], ["O", 0.9504, 0.9346, 0.6942], ["O", 0.7872, 0.1092, 0.569], ["O", 0.6386, 0.7639, 0.2072], ["O", 0.192, 0.1321, 0.199], ["P", 0.8588, 0.5126, 0.7691], ["P", 0.5335, 0.4492, 0.5422], ["O", 0.6241, 0.3269, 0.9778], ["O", 0.4858, 0.4642, 0.9882], ["O", 0.7464, 0.4751, 0.4266], ["O", 0.551, 0.1817, 0.8726], ["O", 0.9073, 0.4743, 0.5309], ["O", 0.0562, 0.6112, 0.4757], ["O", 0.602, 0.9046, 0.844], ["P", 0.59, 0.4268, 0.0476], ["O", 0.3332, 0.3152, 0.9458], ["Si", 0.2872, 0.711, 0.3505], ["O", 0.4223, 0.841, 0.9145], ["O", 0.0426, 0.702, 0.2297], ["O", 0.2521, 0.307, 0.1298], ["O", 0.5631, 0.7794, 0.3928], ["O", 0.1818, 0.1798, 0.9959], ["O", 0.1992, 0.6491, 0.6096], ["O", 0.7845, 0.0068, 0.8103], ["O", 0.5222, 0.6219, 0.2821], ["Si", 0.0457, 0.6029, 0.9994], ["O", 0.6993, 0.2895, 0.7954], ["O", 0.7034, 0.6843, 0.6772], ["P", 0.0424, 0.4127, 0.8751], ["O", 0.7063, 0.8842, 0.6614], ["Si", 0.2196, 0.0853, 0.0796], ["O", 0.5151, 0.3677, 0.8207], ["O", 0.363, 0.8121, 0.3401], ["O", 0.4197, 0.0031, 0.5913], ["O", 0.6463, 0.4457, 0.5788], ["O", 0.4235, 0.8174, 0.5381], ["P", 0.4772, 0.4798, 0.864], ["P", 0.6772, 0.5856, 0.9092], ["Si", 0.9873, 0.8159, 0.658], ["P", 0.2855, 0.2462, 0.0228], ["O", 0.0165, 0.3675, 0.99], ["P", 0.0775, 0.4098, 0.2598], ["O", 0.9194, 0.6057, 0.7437], ["O", 0.928, 0.4248, 0.8254], ["O", 0.3818, 0.5225, 0.8259], ["O", 0.8293, 0.3818, 0.0582], ["O", 0.1479, 0.6393, 0.0693], ["O", 0.6845, 0.697, 0.9238], ["O", 0.4412, 0.1796, 0.7055], ["P", 0.4507, 0.545, 0.3497], ["O", 0.1267, 0.2982, 0.2795], ["O", 0.1924, 0.7372, 0.4291], ["P", 0.77, 0.776, 0.6848], ["O", 0.5268, 0.5298, 0.4483], ["O", 0.104, 0.0027, 0.0693]]}, "structure_after_r2scan": {"lattice_angstrom": [[12.45, 0.693, 0.077], [0.693, 12.286, -0.658], [0.077, -0.658, 13.122]], "sites_fractional": [["O", 0.1154, 0.2901, 0.802], ["O", 0.3574, 0.6151, 0.3713], ["O", 0.1428, 0.8184, 0.9402], ["P", 0.3695, 0.0989, 0.4763], ["O", 0.7089, 0.6906, 0.364], ["O", 0.7955, 0.5147, 0.2592], ["P", 0.7875, 0.5765, 0.3596], ["O", 0.0689, 0.7852, 0.5706], ["O", 0.9402, 0.8912, 0.9109], ["O", 0.8078, 0.7921, 0.7959], ["O", 0.4612, 0.4256, 0.3364], ["O", 0.5691, 0.5947, 0.9007], ["O", 0.7968, 0.3158, 0.4955], ["O", 0.0857, 0.4841, 0.8982], ["O", 0.4808, 0.3737, 0.5418], ["Si", 0.7873, 0.4484, 0.5491], ["P", 0.6042, 0.7085, 0.298], ["O", 0.0468, 0.7505, 0.7669], ["O", 0.236, 0.9365, 0.635], ["Si", 0.656, 0.9618, 0.7547], ["O", 0.9594, 0.5166, 0.0596], ["P", 0.2685, 0.2171, 0.2312], ["P", 0.1599, 0.8821, 0.0452], ["P", 0.9537, 0.3913, 0.0746], ["O", 0.0265, 0.4311, 0.3579], ["O", 0.4202, 0.0754, 0.8026], ["O", 0.3641, 0.0918, 0.0487], ["O", 0.2344, 0.6837, 0.2169], ["P", 0.4382, 0.9451, 0.8094], ["O", 0.1187, 0.8149, 0.1274], ["O", 0.4644, 0.1776, 0.4796], ["O", 0.8961, 0.6183, 0.3996], ["P", 0.6231, 0.301, 0.8615], ["O", 0.6203, 0.2675, 0.4075], ["O", 0.3613, 0.2061, 0.2962], ["O", 0.2604, 0.1482, 0.4676], ["Si", 0.0288, 0.7826, 0.8887], ["O", 0.8151, 0.4273, 0.6742], ["P", 0.5003, 0.1517, 0.7583], ["O", 0.4763, 0.5421, 0.6763], ["O", 0.6202, 0.4015, 0.166], ["P", 0.122, 0.6922, 0.1661], ["O", 0.7486, 0.5024, 0.846], ["O", 0.6933, 0.5136, 0.0283], ["O", 0.0255, 0.3664, 0.1705], ["Si", 0.9813, 0.5278, 0.4486], ["P", 0.349, 0.9306, 0.6079], ["P", 0.7294, 0.2213, 0.4711], ["P", 0.5421, 0.2634, 0.502], ["O", 0.6401, 0.2216, 0.5682], ["O", 0.9925, 0.6865, 0.9501], ["O", 0.276, 0.9112, 0.0639], ["Si", 0.4224, 0.8698, 0.3975], ["O", 0.4183, 0.0023, 0.3947], ["P", 0.1506, 0.687, 0.5196], ["Si", 0.8605, 0.9114, 0.8176], ["O", 0.8811, 0.7443, 0.6214], ["O", 0.169, 0.4884, 0.2396], ["O", 0.5936, 0.0662, 0.7052], ["O", 0.4337, 0.8975, 0.6916], ["O", 0.9338, 0.9218, 0.7157], ["O", 0.7828, 0.1148, 0.4332], ["O", 0.6148, 0.7267, 0.1918], ["O", 0.2199, 0.1078, 0.1926], ["P", 0.8553, 0.4835, 0.7732], ["P", 0.5308, 0.4922, 0.5832], ["O", 0.6483, 0.3203, 0.9787], ["O", 0.5037, 0.4742, 0.023], ["O", 0.7423, 0.5212, 0.4497], ["O", 0.5524, 0.2002, 0.8604], ["O", 0.9162, 0.4731, 0.5307], ["O", 0.0802, 0.5898, 0.4952], ["O", 0.5627, 0.9203, 0.8267], ["P", 0.6194, 0.4254, 0.0616], ["O", 0.355, 0.2716, 0.9479], ["Si", 0.2731, 0.71, 0.3332], ["O", 0.3631, 0.9072, 0.8776], ["O", 0.0248, 0.6896, 0.2261], ["O", 0.2868, 0.2768, 0.1309], ["O", 0.5404, 0.8068, 0.3689], ["O", 0.1974, 0.1571, 0.999], ["O", 0.247, 0.6588, 0.5762], ["O", 0.7541, 0.9994, 0.8256], ["O", 0.5448, 0.603, 0.3121], ["Si", 0.0429, 0.5751, 0.992], ["O", 0.714, 0.2774, 0.7905], ["O", 0.7132, 0.6585, 0.6654], ["P", 0.0455, 0.3674, 0.8689], ["O", 0.7002, 0.8669, 0.6626], ["Si", 0.2355, 0.0526, 0.071], ["O", 0.5382, 0.4019, 0.841], ["O", 0.3316, 0.8201, 0.3276], ["O", 0.3918, 0.0433, 0.5804], ["O", 0.6505, 0.4532, 0.5825], ["O", 0.3945, 0.8484, 0.515], ["P", 0.483, 0.5088, 0.9101], ["P", 0.6922, 0.5866, 0.9349], ["Si", 0.9883, 0.8003, 0.6683], ["P", 0.3092, 0.2063, 0.019], ["O", 0.0271, 0.3297, 0.9805], ["P", 0.1016, 0.4043, 0.2613], ["O", 0.9127, 0.5795, 0.7692], ["O", 0.9241, 0.3907, 0.8305], ["O", 0.3733, 0.5486, 0.8908], ["O", 0.8488, 0.3532, 0.0785], ["O", 0.1415, 0.6125, 0.0653], ["O", 0.7353, 0.6898, 0.9571], ["O", 0.4549, 0.2314, 0.6925], ["P", 0.4664, 0.5392, 0.3729], ["O", 0.1645, 0.291, 0.2837], ["O", 0.1706, 0.7292, 0.4118], ["P", 0.7719, 0.7539, 0.6844], ["O", 0.5045, 0.5612, 0.4879], ["O", 0.106, 0.0003, 0.0556]]}, "run_times": ["r²SCAN and HSE06 on the channel's crystal in our DFT code (8 atoms): 44 s on 16 vCPUs (Intel Xeon).", "melt, quench and vibrations of the glass with PET-MAD, 6 runs (114 atoms): 2,326 to 2,442 s each on 4 vCPUs (AMD EPYC).", "r²SCAN relaxation of the glass in our DFT code, 5 runs (114 atoms): 423 to 877 s each on 16 vCPUs (AMD EPYC, Intel Xeon).", "levels of the glass in our DFT code, once with HSE06 and twice with dielectric-dependent PBE0, 5 runs (114 atoms): 280 to 1,039 s each on 16 vCPUs (AMD EPYC, Intel Xeon).", "r²SCAN relaxation of the glass in our DFT code, with no result: 3,830 s on 16 vCPUs (AMD EPYC).", "melt and quench of the insulator on the channel with PET-MAD, 10 runs (238 atoms): 823 to 1,501 s each on 16 vCPUs (AMD EPYC, Intel Xeon).", "r²SCAN relaxation of the stack in our DFT code, 10 runs (238 atoms): 347 to 619 s each on 16 vCPUs (AMD EPYC, Intel Xeon)."]}